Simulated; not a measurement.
{"material": "amorphous Al₂Si₂O₇ on InP", "family": "amorphous insulators on silicon, germanium and other cubic channels", "design": {"channel": "InP", "host": "Si", "guest": "Al", "share": 0.5, "nitrogen": 0}, "what": "one periodic stack of amorphous Al₂Si₂O₇ and InP(001), with two interfaces", "formula": "Al30In48O117P40Si30", "method": "A stack is periodic, with two abrupt interfaces on InP(001), and has no native oxide, interlayer, hydrogen or fixed charge. Both of the channel's faces end in In. The insulator has just enough extra anions to take the electrons of the faces' cut bonds. The insulator was melted and quenched between the faces by the learned potential PET-MAD, with every mass set to 25 u, under restraints that keep the channel whole, its back bonds free of anions, the anions apart and the film unpolarised. Then r²SCAN relaxed it for up to about eight steps at one k-point, with the channel's inner planes held, and lined up the two sides by the potentials at their atoms. The insulator's edges are medians over 6 cells of the glass alone, which PET-MAD quenched and r²SCAN relaxed. They are from PBE0 with 1/ε∞ of exact exchange, in one snapshot of PET-MAD's zero-point and 300 K vibrations. The channel's edges are HSE06's at r²SCAN's lattice, with the valence edge raised as spin–orbit coupling raises r²SCAN's. The code is our DFT code, but for the channel's lattice and spin–orbit shift and the glass's ε∞, which are VASP's.", "check_against_measurements": {"summary": "This method failed its check, against internal photoemission from one group on 12 channels and photoemission from seven groups on silicon. Between channels, a change in the insulator's conduction edge over the channel's valence edge was 0.68 eV off (root mean square), where 0.5 was allowed and predicting no change gives 0.70. A change of insulator was 0.69 eV off for electrons, against 0.64, and 0.87 for holes, against 0.92. Without silica, both were about twice as far off as predicting no change. Against internal photoemission, the conduction edges of insulators other than silica lay 0.5 eV too low on silicon, on average, and 0.5 eV too high on germanium. Barriers for holes were 0.7 eV too high on average, and Al₂O₃'s and HfO₂'s on silicon 0.9 to 2.3 eV too high. Nine of the alloy channels weren't compared, SiGe among them. The channel's gap, which the barrier for electrons subtracts, is unchecked, as are the density, the permittivity and the bonds.", "properties": {}}, "caveats": ["The potential feels no long-range field, and it sets where the ions near the interface end up, and so the interface's dipole. Melting eight pairs again in r²SCAN moved their mean barriers by up to 0.7 eV, and the standard errors leave that out.", "A stack has a gap if r²SCAN gives it over 0.3 eV at its one k-point. The others are averaged in, and the mean is unsound if they are the majority.", "By our own rule, a cell is partly crystallised if its cations' strongest Bragg peak is over half a perfect crystal's. Glassy ones have 0.15 to 0.4 of it, and some lie between.", "The hybrid's gaps of these glasses can miss those of real films by about 2 eV either way. Silica's is 9.9 eV against a measured 8.9 (Afanas'ev and Stesmans, 2000)."], "against_photoemission": "This very pair wasn't compared. In the check's Al₂O₃ on InP, the insulator's conduction edge over the channel's valence edge is within 0.1 eV of one group's measured value, and the barrier for holes is 1.08 eV above what follows from that group's gap of the insulator. This design may miss by another amount.", "this_stack": {"electron_barrier_ev": 4.581, "hole_barrier_ev": 2.645, "r2scan_gap_at_one_k_point_ev": 1.271}, "mean_of_all_stacks": {"electron_barrier_ev": 4.414, "hole_barrier_ev": 2.811, "percent_with_a_gap": 100.0}, "partly_crystallised": false, "strongest_bragg_peak_of_the_cations": 0.147, "mean_atom_of_the_channel_faces": {"bonds_to_insulator_anions": 2.5, "bonds_to_insulator_cations": 0.625, "bonds_along_the_face": 0.0, "share_with_under_four_bonds": 0.0}, "largest_force_left_ev_angstrom": 0.087, "quench_ps": 13.8, "structure_from_learned_potential": {"lattice_angstrom": [[11.81, 0.0, 0.0], [0.0, 11.81, 0.0], [0.0, 0.0, 34.054]], "sites_fractional": [["In", 0.9995, 0.0038, 0.4241], ["In", 0.2383, 0.2472, 0.4258], ["In", 0.9857, 0.4755, 0.4289], ["In", 0.2594, 0.7884, 0.4328], ["In", 0.4932, 0.0321, 0.4428], ["In", 0.7433, 0.2528, 0.4384], ["In", 0.4769, 0.4862, 0.4368], ["In", 0.7614, 0.7493, 0.4242], ["P", 0.1255, 0.3813, 0.3857], ["P", 0.3802, 0.128, 0.3882], ["P", 0.1275, 0.8818, 0.3841], ["P", 0.375, 0.6351, 0.3956], ["P", 0.6238, 0.3778, 0.3938], ["P", 0.8594, 0.1288, 0.3897], ["P", 0.6211, 0.8901, 0.3963], ["P", 0.8801, 0.6164, 0.3845], ["In", 0.9955, 0.2466, 0.3468], ["In", 0.2561, 0.0066, 0.3449], ["In", 0.0039, 0.7492, 0.3452], ["In", 0.2559, 0.5115, 0.3473], ["In", 0.5048, 0.2532, 0.3472], ["In", 0.7438, 0.9989, 0.3468], ["In", 0.5051, 0.755, 0.3499], ["In", 0.7449, 0.4953, 0.346], ["P", 0.125, 0.125, 0.3034], ["P", 0.375, 0.375, 0.3034], ["P", 0.125, 0.625, 0.3034], ["P", 0.375, 0.875, 0.3034], ["P", 0.625, 0.125, 0.3034], ["P", 0.875, 0.375, 0.3034], ["P", 0.625, 0.625, 0.3034], ["P", 0.875, 0.875, 0.3034], ["In", 0.0, 0.0, 0.2601], ["In", 0.25, 0.25, 0.2601], ["In", 0.0, 0.5, 0.2601], ["In", 0.25, 0.75, 0.2601], ["In", 0.5, 0.0, 0.2601], ["In", 0.75, 0.25, 0.2601], ["In", 0.5, 0.5, 0.2601], ["In", 0.75, 0.75, 0.2601], ["P", 0.125, 0.375, 0.2167], ["P", 0.375, 0.125, 0.2167], ["P", 0.125, 0.875, 0.2167], ["P", 0.375, 0.625, 0.2167], ["P", 0.625, 0.375, 0.2167], ["P", 0.875, 0.125, 0.2167], ["P", 0.625, 0.875, 0.2167], ["P", 0.875, 0.625, 0.2167], ["In", 0.0, 0.25, 0.1734], ["In", 0.25, 0.0, 0.1734], ["In", 0.0, 0.75, 0.1734], ["In", 0.25, 0.5, 0.1734], ["In", 0.5, 0.25, 0.1734], ["In", 0.75, 0.0, 0.1734], ["In", 0.5, 0.75, 0.1734], ["In", 0.75, 0.5, 0.1734], ["P", 0.125, 0.125, 0.13], ["P", 0.375, 0.375, 0.13], ["P", 0.125, 0.625, 0.13], ["P", 0.375, 0.875, 0.13], ["P", 0.625, 0.125, 0.13], ["P", 0.875, 0.375, 0.13], ["P", 0.625, 0.625, 0.13], ["P", 0.875, 0.875, 0.13], ["In", 0.9994, 0.0002, 0.0849], ["In", 0.2474, 0.2535, 0.0876], ["In", 0.0037, 0.4989, 0.0843], ["In", 0.2532, 0.7439, 0.0893], ["In", 0.5023, 0.0003, 0.089], ["In", 0.7561, 0.2488, 0.086], ["In", 0.5142, 0.4851, 0.0882], ["In", 0.7631, 0.7386, 0.0885], ["P", 0.1414, 0.3847, 0.0388], ["P", 0.3783, 0.1312, 0.048], ["P", 0.1225, 0.8569, 0.045], ["P", 0.3914, 0.6225, 0.0521], ["P", 0.6296, 0.3621, 0.0395], ["P", 0.8931, 0.1431, 0.0407], ["P", 0.6483, 0.8834, 0.0535], ["P", 0.8696, 0.6116, 0.0372], ["In", 0.012, 0.2762, 0.9927], ["In", 0.2736, 0.9737, 0.016], ["In", 0.9794, 0.7576, 0.9991], ["In", 0.3014, 0.4925, 0.0038], ["In", 0.5077, 0.2259, 0.9974], ["In", 0.7485, 0.0189, 0.0064], ["In", 0.5268, 0.7493, 0.0169], ["In", 0.7368, 0.4899, 0.9906], ["Al", 0.8957, 0.9032, 0.5025], ["O", 0.8358, 0.7318, 0.8667], ["O", 0.1096, 0.1292, 0.4373], ["O", 0.149, 0.1764, 0.7627], ["Si", 0.0131, 0.4924, 0.8792], ["Al", 0.5003, 0.1157, 0.8958], ["O", 0.2372, 0.0395, 0.9619], ["Al", 0.8439, 0.3366, 0.923], ["Si", 0.5059, 0.4039, 0.7033], ["O", 0.354, 0.9157, 0.4645], ["O", 0.2478, 0.2367, 0.6955], ["O", 0.3878, 0.8531, 0.6228], ["Si", 0.2632, 0.1105, 0.8533], ["O", 0.6372, 0.0777, 0.888], ["Al", 0.5309, 0.6086, 0.5566], ["O", 0.961, 0.3781, 0.8964], ["Al", 0.8692, 0.6357, 0.6918], ["O", 0.0787, 0.1015, 0.6927], ["O", 0.0014, 0.6003, 0.9068], ["Al", 0.1795, 0.3187, 0.8974], ["O", 0.7334, 0.44, 0.9227], ["O", 0.3862, 0.9383, 0.542], ["O", 0.1604, 0.4563, 0.6509], ["O", 0.4508, 0.7092, 0.9088], ["Si", 0.6403, 0.5028, 0.8956], ["Al", 0.4825, 0.8714, 0.5712], ["O", 0.2135, 0.0281, 0.8908], ["Al", 0.1331, 0.0965, 0.9298], ["O", 0.5313, 0.3305, 0.6636], ["O", 0.3974, 0.341, 0.4552], ["O", 0.873, 0.3666, 0.9736], ["O", 0.2758, 0.0204, 0.6669], ["Al", 0.5814, 0.704, 0.9377], ["O", 0.7412, 0.7851, 0.6125], ["Si", 0.0294, 0.7943, 0.6452], ["Si", 0.6603, 0.5889, 0.4871], ["O", 0.4653, 0.3165, 0.7382], ["O", 0.3266, 0.4032, 0.6123], ["Si", 0.783, 0.8867, 0.6413], ["Al", 0.9925, 0.7371, 0.5586], ["Si", 0.3163, 0.6942, 0.9256], ["Si", 0.7101, 0.0957, 0.5083], ["O", 0.9969, 0.9976, 0.485], ["O", 0.7718, 0.9803, 0.4979], ["O", 0.1074, 0.406, 0.5707], ["O", 0.4019, 0.1133, 0.4923], ["Si", 0.9149, 0.9399, 0.9482], ["O", 0.3103, 0.6085, 0.9609], ["O", 0.4911, 0.2358, 0.9301], ["O", 0.5371, 0.9829, 0.6061], ["O", 0.8517, 0.8794, 0.791], ["Si", 0.8652, 0.755, 0.776], ["Si", 0.0478, 0.5798, 0.801], ["Si", 0.515, 0.2948, 0.782], ["Al", 0.1084, 0.1241, 0.4908], ["O", 0.4193, 0.143, 0.6485], ["O", 0.6268, 0.457, 0.7146], ["Al", 0.2687, 0.5292, 0.8549], ["Al", 0.3535, 0.2621, 0.4974], ["Si", 0.2774, 0.1578, 0.6578], ["Si", 0.412, 0.7173, 0.6229], ["O", 0.4937, 0.2664, 0.5905], ["O", 0.9824, 0.6941, 0.7906], ["O", 0.0096, 0.2075, 0.5178], ["Al", 0.1849, 0.3525, 0.6105], ["O", 0.4115, 0.5658, 0.8427], ["O", 0.914, 0.8679, 0.6512], ["Al", 0.4435, 0.7132, 0.852], ["O", 0.2004, 0.0265, 0.5125], ["O", 0.5374, 0.6016, 0.7788], ["O", 0.0076, 0.0352, 0.9418], ["Si", 0.017, 0.705, 0.474], ["O", 0.9498, 0.5038, 0.6992], ["O", 0.2432, 0.0453, 0.8134], ["O", 0.7676, 0.9968, 0.6131], ["O", 0.9727, 0.5188, 0.835], ["Al", 0.4262, 0.9743, 0.6506], ["O", 0.0609, 0.7747, 0.6], ["Al", 0.7148, 0.6753, 0.8494], ["O", 0.4117, 0.3773, 0.9763], ["Al", 0.8503, 0.5413, 0.5152], ["O", 0.2092, 0.2104, 0.6212], ["Si", 0.9829, 0.4568, 0.573], ["Si", 0.6524, 0.0571, 0.5984], ["O", 0.4198, 0.891, 0.9978], ["O", 0.64, 0.1592, 0.63], ["O", 0.7325, 0.4726, 0.4923], ["O", 0.0746, 0.8009, 0.8641], ["O", 0.6496, 0.5178, 0.8484], ["O", 0.3936, 0.1336, 0.8627], ["O", 0.9454, 0.5872, 0.5565], ["Al", 0.9649, 0.738, 0.8891], ["O", 0.1677, 0.9564, 0.7474], ["O", 0.0408, 0.317, 0.7179], ["O", 0.9962, 0.6644, 0.6606], ["O", 0.5338, 0.5843, 0.505], ["O", 0.9554, 0.8106, 0.9369], ["Al", 0.6686, 0.6576, 0.6291], ["O", 0.2684, 0.8175, 0.9347], ["O", 0.148, 0.449, 0.8732], ["O", 0.8525, 0.0228, 0.8646], ["Al", 0.7149, 0.377, 0.7455], ["O", 0.6035, 0.6164, 0.9796], ["O", 0.9018, 0.3976, 0.5368], ["Si", 0.9096, 0.2854, 0.5053], ["O", 0.8567, 0.726, 0.7304], ["O", 0.6288, 0.1273, 0.4698], ["Si", 0.7708, 0.0785, 0.8962], ["Al", 0.1538, 0.972, 0.6969], ["Si", 0.4226, 0.3769, 0.5779], ["O", 0.0639, 0.4919, 0.7654], ["O", 0.2116, 0.2449, 0.4862], ["O", 0.6618, 0.098, 0.5526], ["Si", 0.3286, 0.9961, 0.5056], ["O", 0.3164, 0.3761, 0.9054], ["O", 0.7888, 0.2144, 0.5037], ["O", 0.5811, 0.7463, 0.8316], ["O", 0.6623, 0.64, 0.9023], ["O", 0.4969, 0.9354, 0.6926], ["Si", 0.6826, 0.1311, 0.7641], ["O", 0.7099, 0.2336, 0.7346], ["Si", 0.6098, 0.7136, 0.7817], ["O", 0.7911, 0.9917, 0.9367], ["Al", 0.5196, 0.9527, 0.9651], ["Al", 0.7274, 0.7643, 0.5577], ["O", 0.1754, 0.6123, 0.8198], ["O", 0.7093, 0.8831, 0.6811], ["Si", 0.1389, 0.0479, 0.7812], ["O", 0.1216, 0.2447, 0.94], ["O", 0.5301, 0.6844, 0.6434], ["Al", 0.3014, 0.9548, 0.9242], ["O", 0.9093, 0.7944, 0.4624], ["O", 0.6427, 0.6267, 0.4421], ["O", 0.4968, 0.4865, 0.5793], ["O", 0.7547, 0.6694, 0.5105], ["O", 0.609, 0.8418, 0.5465], ["O", 0.6247, 0.3841, 0.788], ["O", 0.8717, 0.8211, 0.5465], ["O", 0.1171, 0.6825, 0.4435], ["O", 0.6681, 0.6279, 0.5767], ["O", 0.9563, 0.5776, 0.479], ["Al", 0.0251, 0.5154, 0.6546], ["O", 0.6022, 0.8048, 0.7474], ["O", 0.444, 0.9963, 0.9236], ["Si", 0.6135, 0.911, 0.7147], ["O", 0.1826, 0.2177, 0.8619], ["O", 0.3329, 0.8019, 0.842], ["O", 0.8542, 0.4117, 0.7574], ["O", 0.654, 0.0166, 0.74], ["O", 0.7459, 0.6856, 0.7948], ["O", 0.1219, 0.8489, 0.6725], ["O", 0.4383, 0.3622, 0.8144], ["O", 0.2476, 0.6449, 0.888], ["O", 0.3987, 0.4818, 0.6918], ["O", 0.6022, 0.8332, 0.9592], ["O", 0.9441, 0.4538, 0.6176], ["O", 0.8927, 0.9134, 0.9955], ["O", 0.3088, 0.64, 0.6362], ["O", 0.7823, 0.1072, 0.7944], ["O", 0.5626, 0.1679, 0.7879], ["Al", 0.3089, 0.5033, 0.6533], ["Al", 0.5273, 0.4874, 0.8128], ["Si", 0.1249, 0.208, 0.7176], ["O", 0.5927, 0.0723, 0.9835], ["Si", 0.9746, 0.4223, 0.7374], ["Si", 0.5247, 0.229, 0.6344], ["O", 0.5196, 0.4559, 0.9106], ["O", 0.0646, 0.7522, 0.5146], ["O", 0.3629, 0.3445, 0.538], ["O", 0.8056, 0.2016, 0.9133], ["Al", 0.1985, 0.7485, 0.8484], ["O", 0.9047, 0.3398, 0.4606], ["Al", 0.88, 0.0116, 0.813], ["O", 0.7605, 0.6054, 0.6622], ["O", 0.4388, 0.7151, 0.5742], ["O", 0.0222, 0.0354, 0.804], ["Si", 0.4328, 0.3621, 0.9284]]}, "structure_after_r2scan": {"lattice_angstrom": [[11.81, 0.0, 0.0], [0.0, 11.81, 0.0], [0.0, 0.0, 34.054]], "sites_fractional": [["In", 0.9947, 0.0023, 0.4241], ["In", 0.2339, 0.2444, 0.425], ["In", 0.9814, 0.4734, 0.429], ["In", 0.2543, 0.7861, 0.4322], ["In", 0.4901, 0.0314, 0.4417], ["In", 0.7392, 0.2524, 0.4385], ["In", 0.4718, 0.4849, 0.4383], ["In", 0.757, 0.7472, 0.4256], ["P", 0.1227, 0.3817, 0.3856], ["P", 0.3776, 0.1269, 0.3875], ["P", 0.1232, 0.8806, 0.3839], ["P", 0.3723, 0.6337, 0.3957], ["P", 0.6191, 0.3783, 0.3942], ["P", 0.8553, 0.1288, 0.3897], ["P", 0.619, 0.8882, 0.3965], ["P", 0.8759, 0.6154, 0.3851], ["In", 0.9941, 0.2449, 0.3473], ["In", 0.254, 0.0043, 0.3451], ["In", 0.0012, 0.7464, 0.3455], ["In", 0.255, 0.5106, 0.3474], ["In", 0.504, 0.2525, 0.3474], ["In", 0.7423, 0.9968, 0.347], ["In", 0.504, 0.7531, 0.3504], ["In", 0.7422, 0.4933, 0.3464], ["P", 0.125, 0.125, 0.3034], ["P", 0.375, 0.375, 0.3034], ["P", 0.125, 0.625, 0.3034], ["P", 0.375, 0.875, 0.3034], ["P", 0.625, 0.125, 0.3034], ["P", 0.875, 0.375, 0.3034], ["P", 0.625, 0.625, 0.3034], ["P", 0.875, 0.875, 0.3034], ["In", 0.0, 0.0, 0.2601], ["In", 0.25, 0.25, 0.2601], ["In", 0.0, 0.5, 0.2601], ["In", 0.25, 0.75, 0.2601], ["In", 0.5, 0.0, 0.2601], ["In", 0.75, 0.25, 0.2601], ["In", 0.5, 0.5, 0.2601], ["In", 0.75, 0.75, 0.2601], ["P", 0.125, 0.375, 0.2167], ["P", 0.375, 0.125, 0.2167], ["P", 0.125, 0.875, 0.2167], ["P", 0.375, 0.625, 0.2167], ["P", 0.625, 0.375, 0.2167], ["P", 0.875, 0.125, 0.2167], ["P", 0.625, 0.875, 0.2167], ["P", 0.875, 0.625, 0.2167], ["In", 0.0, 0.25, 0.1734], ["In", 0.25, 0.0, 0.1734], ["In", 0.0, 0.75, 0.1734], ["In", 0.25, 0.5, 0.1734], ["In", 0.5, 0.25, 0.1734], ["In", 0.75, 0.0, 0.1734], ["In", 0.5, 0.75, 0.1734], ["In", 0.75, 0.5, 0.1734], ["P", 0.125, 0.125, 0.13], ["P", 0.375, 0.375, 0.13], ["P", 0.125, 0.625, 0.13], ["P", 0.375, 0.875, 0.13], ["P", 0.625, 0.125, 0.13], ["P", 0.875, 0.375, 0.13], ["P", 0.625, 0.625, 0.13], ["P", 0.875, 0.875, 0.13], ["In", 0.999, 0.9986, 0.0847], ["In", 0.2448, 0.2555, 0.0873], ["In", 0.0012, 0.5007, 0.0843], ["In", 0.251, 0.7459, 0.0884], ["In", 0.5013, 0.9994, 0.088], ["In", 0.7544, 0.249, 0.0859], ["In", 0.5112, 0.4869, 0.0874], ["In", 0.7621, 0.739, 0.0877], ["P", 0.1331, 0.3831, 0.0391], ["P", 0.372, 0.1282, 0.0476], ["P", 0.1168, 0.8546, 0.0433], ["P", 0.3855, 0.6211, 0.0501], ["P", 0.6239, 0.3578, 0.0396], ["P", 0.8852, 0.1367, 0.0406], ["P", 0.6452, 0.8801, 0.0514], ["P", 0.8644, 0.609, 0.0358], ["In", 0.9973, 0.2721, 0.9951], ["In", 0.2635, 0.9771, 0.0132], ["In", 0.9723, 0.7554, 0.9966], ["In", 0.2949, 0.485, 0.0036], ["In", 0.5035, 0.2182, 0.9976], ["In", 0.7453, 0.0127, 0.003], ["In", 0.5212, 0.7465, 0.0147], ["In", 0.7282, 0.4839, 0.9903], ["Al", 0.8906, 0.9012, 0.5026], ["O", 0.8175, 0.7071, 0.8636], ["O", 0.1054, 0.1271, 0.4369], ["O", 0.1099, 0.1728, 0.7603], ["Si", 0.0052, 0.4774, 0.8774], ["Al", 0.4826, 0.1059, 0.8958], ["O", 0.2236, 0.0323, 0.9575], ["Al", 0.8351, 0.3255, 0.9216], ["Si", 0.4858, 0.3909, 0.7017], ["O", 0.3477, 0.917, 0.4617], ["O", 0.2267, 0.2185, 0.6947], ["O", 0.3768, 0.8424, 0.6175], ["Si", 0.2461, 0.0904, 0.8559], ["O", 0.621, 0.073, 0.8873], ["Al", 0.5243, 0.5922, 0.5555], ["O", 0.9652, 0.3623, 0.8989], ["Al", 0.85, 0.623, 0.69], ["O", 0.0571, 0.0855, 0.6896], ["O", 0.9907, 0.587, 0.9038], ["Al", 0.1511, 0.3111, 0.9037], ["O", 0.7224, 0.4243, 0.9169], ["O", 0.3819, 0.9292, 0.5386], ["O", 0.1475, 0.4491, 0.65], ["O", 0.4332, 0.6953, 0.9055], ["Si", 0.6221, 0.4846, 0.8928], ["Al", 0.4737, 0.8616, 0.5691], ["O", 0.2074, 0.9878, 0.8859], ["Al", 0.1215, 0.0922, 0.9239], ["O", 0.5036, 0.3201, 0.6608], ["O", 0.3941, 0.336, 0.4531], ["O", 0.8571, 0.3586, 0.9723], ["O", 0.2555, 0.0057, 0.6638], ["Al", 0.5639, 0.689, 0.935], ["O", 0.7318, 0.7757, 0.6114], ["Si", 0.013, 0.7847, 0.6464], ["Si", 0.6558, 0.583, 0.4854], ["O", 0.4433, 0.3015, 0.7357], ["O", 0.3135, 0.4027, 0.6095], ["Si", 0.768, 0.878, 0.641], ["Al", 0.984, 0.7332, 0.5594], ["Si", 0.2999, 0.6782, 0.9231], ["Si", 0.7047, 0.0928, 0.5078], ["O", 0.9921, 0.9954, 0.4848], ["O", 0.7666, 0.9777, 0.4967], ["O", 0.0986, 0.4027, 0.5695], ["O", 0.3977, 0.1114, 0.4913], ["Si", 0.9051, 0.931, 0.9429], ["O", 0.2947, 0.5845, 0.9559], ["O", 0.4751, 0.2224, 0.931], ["O", 0.524, 0.9754, 0.6041], ["O", 0.8328, 0.8592, 0.7902], ["Si", 0.8435, 0.7359, 0.7739], ["Si", 0.0275, 0.5579, 0.7986], ["Si", 0.491, 0.2784, 0.7798], ["Al", 0.1046, 0.1223, 0.4905], ["O", 0.4024, 0.1268, 0.6481], ["O", 0.6097, 0.437, 0.7122], ["Al", 0.2495, 0.5204, 0.8505], ["Al", 0.3498, 0.2604, 0.4961], ["Si", 0.2598, 0.1442, 0.6563], ["Si", 0.4004, 0.7062, 0.619], ["O", 0.4647, 0.2488, 0.589], ["O", 0.9579, 0.6684, 0.7873], ["O", 0.0062, 0.2053, 0.5176], ["Al", 0.1737, 0.3473, 0.6095], ["O", 0.3929, 0.5508, 0.8403], ["O", 0.8988, 0.8606, 0.6519], ["Al", 0.4242, 0.6985, 0.8489], ["O", 0.1965, 0.024, 0.5114], ["O", 0.5166, 0.582, 0.7755], ["O", 0.9981, 0.0205, 0.9318], ["Si", 0.0131, 0.7024, 0.4748], ["O", 0.9326, 0.495, 0.6986], ["O", 0.2171, 0.0613, 0.812], ["O", 0.7526, 0.9889, 0.6132], ["O", 0.9578, 0.4945, 0.8336], ["Al", 0.4082, 0.9612, 0.6479], ["O", 0.0489, 0.7727, 0.6012], ["Al", 0.6945, 0.6555, 0.8466], ["O", 0.4108, 0.3715, 0.978], ["Al", 0.845, 0.5378, 0.5144], ["O", 0.1989, 0.2047, 0.6195], ["Si", 0.9735, 0.452, 0.5726], ["Si", 0.6391, 0.0499, 0.5974], ["O", 0.4109, 0.8906, 0.9978], ["O", 0.6231, 0.1544, 0.6279], ["O", 0.7315, 0.4687, 0.4887], ["O", 0.0527, 0.7849, 0.8593], ["O", 0.6284, 0.5007, 0.8453], ["O", 0.3742, 0.1274, 0.8631], ["O", 0.9367, 0.5831, 0.5567], ["Al", 0.9461, 0.7227, 0.8856], ["O", 0.1531, 0.9561, 0.7472], ["O", 0.0158, 0.3041, 0.7105], ["O", 0.9771, 0.6534, 0.6588], ["O", 0.5294, 0.5683, 0.5034], ["O", 0.935, 0.7977, 0.9329], ["Al", 0.6578, 0.6474, 0.6266], ["O", 0.2568, 0.7999, 0.9367], ["O", 0.1401, 0.4317, 0.8705], ["O", 0.8301, 0.0038, 0.863], ["Al", 0.6939, 0.3552, 0.7436], ["O", 0.5943, 0.6053, 0.9773], ["O", 0.8944, 0.3945, 0.5357], ["Si", 0.9054, 0.2817, 0.505], ["O", 0.8346, 0.715, 0.7278], ["O", 0.6252, 0.126, 0.469], ["Si", 0.7551, 0.0688, 0.8945], ["Al", 0.1372, 0.9602, 0.6966], ["Si", 0.4123, 0.37, 0.5769], ["O", 0.0447, 0.4672, 0.7638], ["O", 0.2078, 0.2428, 0.4855], ["O", 0.6536, 0.0927, 0.5518], ["Si", 0.3242, 0.9936, 0.5038], ["O", 0.292, 0.3538, 0.9126], ["O", 0.7847, 0.2107, 0.5037], ["O", 0.5618, 0.7286, 0.8283], ["O", 0.6415, 0.6225, 0.8992], ["O", 0.4748, 0.9135, 0.6895], ["Si", 0.6559, 0.1111, 0.7631], ["O", 0.6859, 0.2121, 0.7332], ["Si", 0.5888, 0.6939, 0.7788], ["O", 0.7779, 0.9844, 0.9355], ["Al", 0.5098, 0.9456, 0.9638], ["Al", 0.7195, 0.7581, 0.5567], ["O", 0.1542, 0.5968, 0.8165], ["O", 0.6899, 0.871, 0.6796], ["Si", 0.1134, 0.0461, 0.7803], ["O", 0.0996, 0.2344, 0.9465], ["O", 0.5186, 0.6742, 0.6394], ["Al", 0.289, 0.9367, 0.9241], ["O", 0.9065, 0.7922, 0.4626], ["O", 0.6342, 0.6259, 0.4412], ["O", 0.5002, 0.4695, 0.58], ["O", 0.7481, 0.6653, 0.5085], ["O", 0.6016, 0.8346, 0.5453], ["O", 0.6025, 0.3653, 0.7857], ["O", 0.8633, 0.816, 0.5458], ["O", 0.1129, 0.682, 0.444], ["O", 0.6616, 0.6197, 0.574], ["O", 0.9526, 0.5749, 0.479], ["Al", 0.0105, 0.5046, 0.6545], ["O", 0.5808, 0.7841, 0.7442], ["O", 0.4308, 0.9836, 0.9224], ["Si", 0.5905, 0.8923, 0.7127], ["O", 0.157, 0.1803, 0.879], ["O", 0.3141, 0.7848, 0.8363], ["O", 0.8338, 0.3899, 0.7543], ["O", 0.6245, 0.9976, 0.7389], ["O", 0.7247, 0.6651, 0.7915], ["O", 0.1048, 0.8324, 0.6756], ["O", 0.4148, 0.3473, 0.8118], ["O", 0.2297, 0.6355, 0.8846], ["O", 0.3822, 0.4745, 0.6909], ["O", 0.5835, 0.8197, 0.9563], ["O", 0.9327, 0.4428, 0.6167], ["O", 0.8936, 0.913, 0.9913], ["O", 0.2958, 0.6329, 0.6333], ["O", 0.7549, 0.0852, 0.7934], ["O", 0.5359, 0.1507, 0.7861], ["Al", 0.295, 0.4982, 0.652], ["Al", 0.5061, 0.4705, 0.8105], ["Si", 0.0988, 0.1946, 0.714], ["O", 0.5859, 0.0641, 0.9818], ["Si", 0.9536, 0.4046, 0.7345], ["Si", 0.5033, 0.2159, 0.6328], ["O", 0.5018, 0.4371, 0.9083], ["O", 0.0588, 0.748, 0.5159], ["O", 0.3603, 0.3511, 0.5347], ["O", 0.7986, 0.191, 0.9098], ["Al", 0.1789, 0.7371, 0.8448], ["O", 0.9025, 0.3345, 0.46], ["Al", 0.8563, 0.9928, 0.8116], ["O", 0.744, 0.5894, 0.6599], ["O", 0.4293, 0.6999, 0.5704], ["O", 0.9978, 0.0227, 0.8024], ["Si", 0.4157, 0.3483, 0.9302]]}, "definitions": "The barrier for holes is the channel's valence edge less the insulator's, and that for electrons is the insulator's conduction edge less the channel's. By our own rule, the glass's valence edge passes over one filled level for every 20 anions, which in oxides usually puts it 0.2 to 0.7 eV under the highest, and with nitrogen can put it further. Its conduction edge passes over up to as many empty levels that are spread over fewer than ten atoms.", "run_times": ["r²SCAN and HSE06 on the channel's crystal in our DFT code (8 atoms): 28 s on 16 vCPUs (AMD EPYC).", "melt, quench and vibrations of the glass with PET-MAD, 6 runs (121 atoms): 1,973 to 2,787 s each on 4 vCPUs (AMD EPYC).", "r²SCAN relaxation of the glass in our DFT code, 6 runs (121 atoms): 88 to 274 s each on 16 vCPUs (AMD EPYC).", "levels of the glass in our DFT code, once with HSE06 and twice with dielectric-dependent PBE0, 6 runs (121 atoms): 221 to 248 s each on 16 vCPUs (AMD EPYC).", "melt and quench of the insulator on the channel with PET-MAD, 10 runs (265 atoms): 907 to 1,501 s each on 16 vCPUs (AMD EPYC, Intel Xeon).", "r²SCAN relaxation of the stack in our DFT code, 10 runs (265 atoms): 253 to 641 s each on 16 vCPUs (Intel Xeon)."]}